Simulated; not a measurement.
{"formula": "CaYRu2Si4", "space_group": "Pm", "property": "relaxed structure and formation energy", "method": {"name": "r²SCAN", "program": "dft", "known_error": "On alloys and other crystals with few anions or none in our tests, it missed measured formation enthalpies by 0.05 eV per atom and volumes by 1.5% on average. Its competing phases and elements may have used any of our builds. Put on one zero, their energies agreed within 0.13 meV per atom in nine of ten, but about one magnetic run in fifty ended in another state."}, "notes": ["A learned potential took the relaxation's first steps, and DFT finished it. No distortion of lower symmetry was looked for, except any that an order of spins or orbitals brings, so the crystal may be unstable against one.", "The hull is built from a list of measured and predicted phases of these elements, in the same method. Most of those were relaxed by a learned potential and then loosely by DFT, which in a few left the potential's cell as it was.", "In our tests the cohesive energies of 22 transition metals missed by 0.4 eV per atom on average, and a compound carries its elements' errors in proportion.", "The states at the Fermi level are averaged over about 0.1 eV.", "A label such as Ru1 counts that element's sites, in the structure's order.", "Our list of phases has no other structure of this formula, so none was compared."], "values": {"formation_energy_eV_per_atom": -0.794, "energy_above_hull_meV_per_atom": 16, "cohesive_energy_eV_per_atom": 5.48, "band_gap_eV": 0.0, "states_at_fermi_level_per_eV_per_atom": 0.33, "unenhanced_sommerfeld_coefficient_mJ_per_K2_per_mol_of_atoms": 0.77, "density_g_per_cm3": 5.16, "volume_Å3_per_atom": 17.84, "magnetic_order": "none", "dimensions_of_bonding": 3, "is_polar": true, "nearest_neighbours_Å": {"Ru–Si": 2.34, "Y–Si": 2.97, "Ca–Si": 2.99}, "neighbours": {"Ca": "9 Si at 2.99 to 3.24 Å, 5 Ru (2 at 3.27, 2 at 3.43 and 1 at 3.45 Å) and 2 Y at 3.79 Å [1 more Si at 3.82 Å]", "Y": "9 Si at 2.97 to 3.25 Å, 5 Ru (2 at 3.24, 1 at 3.39 and 2 at 3.40 Å) and 2 Ca at 3.79 Å [1 more Si at 3.80 Å]", "Ru1": "5 Si (2 at 2.35, 2 at 2.36 and 1 at 2.42 Å), 2 Ru at 3.08 Å and 4 Y (2 at 3.24 and 2 at 3.40 Å)", "Ru2": "5 Si at 2.34 to 2.42 Å, 2 Ru at 3.08 Å, 2 Ca at 3.27 Å and 1 Y at 3.39 Å", "Si1": "4 Ru (2 at 2.34, 1 at 2.36 and 1 at 2.42 Å), 2 Si at 2.50 Å, 1 Ca at 2.99 Å and 2 Y at 3.05 Å", "Si2": "1 Ru at 2.36 Å, 2 Si at 2.46 Å, 4 Y (2 at 3.10 and 2 at 3.13 Å) and 2 Ca at 3.23 and 3.24 Å", "Si3": "1 Ru at 2.40 Å, 2 Si at 2.46 Å, 4 Ca (2 at 3.09 and 2 at 3.13 Å) and 2 Y at 3.24 and 3.25 Å", "Si4": "4 Ru (3 at 2.35 and 1 at 2.42 Å), 2 Si at 2.50 Å, 1 Y at 2.97 Å and 2 Ca at 3.07 Å"}, "shortest_distances_of_other_pairs_Å": {"Ca–Ca": 3.95, "Y–Y": 3.95}, "lowest_mixture_of_other_formulas": [{"formula": "Y2Ru3Si5", "space_group": "P4/mnc", "share_of_atoms": 0.625, "formation_energy_eV_per_atom": -0.897, "structure_is_by_analogy": true}, {"formula": "CaRuSi2", "space_group": "P2_1/m", "share_of_atoms": 0.25, "formation_energy_eV_per_atom": -0.693, "structure_is_from": "OQMD"}, {"formula": "CaSi", "space_group": "Cmcm", "share_of_atoms": 0.125, "formation_energy_eV_per_atom": -0.609, "structure_is_from": "the Materials Project"}], "energy_above_that_mixture_meV_per_atom": 16}, "structure": {"cell": {"a": 4.467, "b": 3.953, "c": 8.248, "beta": 101.59}, "sites": [["Ca", "1a", 0, 0, 0], ["Y", "1b", 0.1553, 0.5, 0.4006], ["Ru", "1a", 0.6959, 0, 0.5816], ["Ru", "1b", 0.4572, 0.5, 0.8122], ["Si", "1a", 0.2421, 0, 0.6877], ["Si", "1a", 0.6093, 0, 0.2903], ["Si", "1b", 0.5471, 0.5, 0.1094], ["Si", "1b", 0.9112, 0.5, 0.7094]], "relaxed_in": "r²SCAN", "before_relaxation": {"source": "a calculated one from the Open Quantum Materials Database", "space_group": "Pm", "cell": {"a": 4.495, "b": 3.965, "c": 8.285, "beta": 101.38}, "sites": [["Ca", "1a", 0, 0, 0], ["Y", "1b", 0.1546, 0.5, 0.3995], ["Ru", "1a", 0.6957, 0, 0.5809], ["Ru", "1b", 0.4564, 0.5, 0.8125], ["Si", "1a", 0.2405, 0, 0.6854], ["Si", "1a", 0.6108, 0, 0.2893], ["Si", "1b", 0.5453, 0.5, 0.1096], ["Si", "1b", 0.9116, 0.5, 0.7106]]}}, "notes_on_the_results": {"notes": ["The formation energy is relative to fcc Ca, hcp Y (ferromagnetic in r²SCAN, unlike the real metal; the moments lower that metal by about 40 meV per Y atom), hcp Ru and diamond Si.", "No lower state came from starting with parallel or opposed spins."]}, "run_times": {"relaxation_and_ground_state": ["The learned potential PET-MAD, first guess at the structure, which DFT may not use (8 atoms): 20 s on 4 vCPUs (AMD EPYC).", "r²SCAN single point, 7 runs (8 atoms): from 13 s (224 k-points, light settings) to 28 s (224 k-points, spin-polarised, light settings) on 4 vCPUs (AMD EPYC), summing to 2.3 min.", "r²SCAN single point, 5 runs: from 11 s (8 atoms, 616 k-points) to 18 s (16 atoms, 120 k-points, spin-polarised, light settings) on 16 vCPUs (AMD EPYC), summing to 78 s.", "r²SCAN relaxation (8 atoms, 270 k-points, 6 steps): 12 s on 16 vCPUs (AMD EPYC).", "r²SCAN single point with band energies (8 atoms, 320 k-points, bands at 422 k-points): 11 s on 16 vCPUs (AMD EPYC).", "Together these used 37 vCPU-minutes."]}}